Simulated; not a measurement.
{"formula": "SrFe12O19", "space_group": "P6_3/mmc", "property": "the electronic and static permittivities, Born charges and optical vibrations at Γ", "method": {"name": "the dielectric response, starting from the crystal as relaxed in r²SCAN+D4", "program": "our DFT code", "run_in": "r²SCAN+D4, with HSE06's ε∞", "as_run": ["Our DFT code calculated the vibrations at Γ and the Born charges in r²SCAN+D4, from the forces and the Berry phases with atoms moved, for the relaxed crystal, in its magnetic order. Perturbation theory here doesn't take that functional with spin, so the electronic permittivity is HSE06's, on the same structure. In our tests HSE06's electronic permittivity was 5% below the measured one in MnO, and 7 to 25% below PBEsol+U's in four oxides."], "by_quantity": ["birefringence: HSE06, on the structure from r²SCAN+D4, of the electrons alone, at long wavelengths; in size", "electronic permittivity: HSE06, on the structure from r²SCAN+D4", "refractive index: HSE06, on the structure from r²SCAN+D4, of the electrons alone, at long wavelengths"], "in_general": "Perturbation theory gives the electronic permittivity and, except in most magnets, the Born charges. Where it can't take the ground state's functional, another stands in. Harmonic vibrations give the ions' part. Against measurements, r²SCAN's electronic permittivity was typically 5% off (HSE06's 2%), at worst 31% high or 66% low, and the top frequency 3%. Across 120 crystals, r²SCAN's static permittivity was typically 4% off below 20, and 21% above. Our DFT code gives the electrons' response and force constants. A repeat uses VASP. Our own scripts take slopes where runs give only forces or Berry phases, impose symmetry and sum rules, find the modes, and apply Gonze and Lee's formulas."}, "notes": ["Our DFT code calculated the vibrations at Γ and the Born charges in r²SCAN+D4, from the forces and the Berry phases with atoms moved, for the relaxed crystal, in its magnetic order. Perturbation theory here doesn't take that functional with spin, so the electronic permittivity is HSE06's, on the same structure. In our tests HSE06's electronic permittivity was 5% below the measured one in MnO, and 7 to 25% below PBEsol+U's in four oxides."], "structure": {"cell": {"a": 5.848, "c": 22.918}, "sites": [["Sr", "2c", "1/3", "2/3", 0.25], ["Fe", "2a", 0, 0, 0], ["Fe", "2b", 0, 0, 0.25], ["Fe", "4f", "1/3", "2/3", 0.5267], ["Fe", "4f", "1/3", "2/3", 0.6909], ["Fe", "12k", 0.169, 0.338, 0.1092], ["O", "4e", 0, 0, 0.1525], ["O", "4f", "1/3", "2/3", 0.0554], ["O", "6h", 0.8181, 0.6362, 0.25], ["O", "12k", 0.1576, 0.3152, 0.5525], ["O", "12k", 0.4967, 0.9934, 0.1518]], "relaxed_in": "r²SCAN+D4", "starting_structure": "a measured one from the Crystallography Open Database"}, "values": {"electronic_permittivity": "5.57 (in HSE06, on the structure from r²SCAN+D4)", "static_permittivity": 25.2, "refractive_index": "2.36 (in HSE06, on the structure from r²SCAN+D4)", "birefringence": "0.134 (in HSE06, on the structure from r²SCAN+D4)", "lowest_optical_vibration_at_Γ_in_cm⁻¹": "47 (in r²SCAN+D4)", "highest_vibration_at_Γ_without_the_longitudinal_shift_in_cm⁻¹": "705 (in r²SCAN+D4)", "highest_vibration_at_Γ_with_the_longitudinal_shift_in_cm⁻¹": 737}, "notes_on_the_results": {"notes": ["Electronic permittivity ε∞, with the ions held: 5.78 in the plane of a and b and 5.15 along c, with a mean of 5.57. Well below the gap and above the vibrations, the mean gives a refractive index of 2.360, and the birefringence is 0.134, with the lower index for a field along c.", "Born charges in e, as means over directions, with their range over an element's sites: Sr +2.68, Fe +3.17 to +4.80, O −2.88 to −2.28.", "Static permittivity, with the ions free and the cell held: 23.8 in the plane of a and b and 28.2 along c, with a mean of 25.2. Of the 19.7 that the ions add to the mean, 3.10 comes from the vibration at 269 cm⁻¹ (kinetic energy 84% O and 16% Fe), 2.42 from that at 70 cm⁻¹ (86% Sr) and 2.13 from that at 287 cm⁻¹ (54% O and 46% Fe). The lowest vibration that adds 0.1 or more is at 65 cm⁻¹ (78% Fe and 20% Sr), and adds 1.89. The polar vibrations' mean frequency, weighted by what each adds and taken over inverse squares, is 127 cm⁻¹.", "Optical vibrations at Γ, without the longitudinal shift, run from 47 to 705 cm⁻¹, and number 189. The lowest one's kinetic energy is 70% Fe and 30% O, and the highest one's 99% O. With the field that a long polar wave brings, the highest frequency in any direction is 737 cm⁻¹, and that vibration's kinetic energy is 77% O and 22% Fe.", "For comparison, the crystal was relaxed again and calculated wholly in PBEsol, with a U of 3.5 eV on Fe, without dispersion forces. Its volume there is 1.4% larger. That gives a mean electronic permittivity of 7.79 and a static one of 29.6, with the lowest vibration at 44 cm⁻¹."]}, "run_times": {"this_calculation": ["Our DFT code, r²SCAN+D4 finite-difference Γ-point phonons with their ground state (64 atoms, 54 k-points, spin-polarised): 96 min on 16 vCPUs (AMD EPYC).", "Our DFT code, r²SCAN+D4 single point with Berry-phase polarisation, 29 runs (64 atoms, 98 k-points, spin-polarised): 7.0 to 53 min each on 32 vCPUs, summing to 7.9 h.", "Our DFT code, HSE06 single point (64 atoms, 16 k-points, spin-polarised): 3.7 min on 16 vCPUs (Intel Xeon).", "Our DFT code, HSE06 DFPT permittivity and Born charges with their ground state (64 atoms, 16 k-points, spin-polarised): 9.7 h on 32 vCPUs (AMD EPYC).", "Our DFT code, PBEsol+U single point (64 atoms, 16 k-points, spin-polarised): 37 s on 4 vCPUs (AMD EPYC).", "Our DFT code, PBEsol+U single point (64 atoms, 98 k-points, spin-polarised): 78 s on 16 vCPUs (Intel Xeon).", "Our DFT code, PBEsol+U relaxation (64 atoms, 16 k-points, spin-polarised, 6 steps): 20 s on 16 vCPUs (AMD EPYC).", "Our DFT code, PBEsol+U single point with band energies, 3 runs (64 atoms, 98 k-points, spin-polarised): from 58 s (bands at 3 k-points) to 2.0 min (bands at 14 k-points) on 16 vCPUs (Intel Xeon), summing to 4.7 min.", "Our DFT code, PBEsol+U DFPT Γ-point phonons, permittivity and Born charges with their ground state (64 atoms, 54 k-points, 80-point k-mesh for the field's response in a reduced basis, spin-polarised): 1.8 h on 32 vCPUs (AMD EPYC).", "Together these used 647 vCPU-hours."]}}